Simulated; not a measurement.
{"property": "how strain changes a hop's barrier", "host": "bcc Nb", "formula": "Nb", "defect": "Cr on a site of Nb paired with a vacancy of Nb", "symbol": "Cr_Nb–v_Nb", "method": "Plane-wave PAW DFT, in a supercell of 128 sites with 4×4×4 k-points, Methfessel–Paxton smearing of 0.2 eV and the defect's own symmetry, at 0 K and without vibrations, dispersion or spin–orbit coupling. The starts are the lowest form and the highest saddle of the lowest path for long-range travel that a search with elastic bands had found in r²SCAN, without strain and with an older build. That path keeps the vacancy within 4.7 Å of the guest. PBEsol relaxed the atoms to 0.005 eV/Å without strain, and to 0.01 at each strain of the series. The saddle, to twice those forces, came from a minimum-mode search on 2×2×2 k-points that tested its curvature and order once but not its ends, and was mostly followed by relaxations across that mode and our own Newton steps along it. r²SCAN and RPBE each moved the atoms again, without strain. Each method has its own lattice and elastic constants, and its cutoff's middle is 390 eV in PBEsol, 570 eV in r²SCAN and 390 eV in RPBE. Each relaxed cell was searched for lower electronic states of that symmetry. A strained one starts from the unstrained structure and magnetic order, so another form may come lower under strain. Dipoles come from the stress less the perfect supercell's, averaged over the defect's own symmetry.", "known_error": "This kind missed its check against measurements. The main methods missed five measured migration volumes, all small and four of them in metals, by 93% of their mean size on average, and one in its sign. PBEsol came within 15% on average of ten activation volumes of diffusion in Cu, Ag, Au and Al, but those are mostly the vacancy's formation. Five interstitials' anisotropies at rest in bcc metals came within 4% on average, though four were measured only as one range. No compound or saddle's anisotropy was checked. The k-mesh suits the barrier and the migration volume, in which its error mostly cancels, but is coarse for each state's own relaxation volume and dipole. ", "definitions": "Strain and stress are positive in tension. The conventional cell's a lies along x and its b in the plane of x and y, and tensors are listed as xx, yy, zz, yz, xz and xy. The elastic dipole is minus the formation energy's slope in the strain, with the atoms' chemical potentials fixed. The relaxation volume is that energy's slope in the pressure, where 1 Å³ is 6.24 meV/GPa. It's the crystal's change of volume at a fixed number of sites. An atom's listed neighbours are only its nearest, and may leave out bonds that are over about a tenth longer. So these volumes and the series leave out the new site that a vacancy's atom may take elsewhere, which its formation volume and enthalpy would include. The barrier is the saddle's energy over the lowest form's, which needn't lie beside it, and leaves out the defect's formation. The migration dipole is the saddle's less the mean over the lowest form's orientations, and a positive migration volume means that pressure raises the barrier. Under biaxial strain the crystal is a film on the named plane with a free face, and under uniaxial stress a bar along the named direction with free sides, both by linear elasticity. Slopes are for the printed orientation under each equivalent plane or direction. The series takes at each sign the one that lowers the energy most, as if the defect could turn, and does so for the form and the saddle separately, so it gives the easiest copy of this hop, which needn't be enough for long-range travel. The barrier's slopes hold only while a strain splits the lowest form's orientations by less than kT.", "notes": ["PBEsol's C44 for niobium is about half the measured one.", "At a biaxial strain of +1% in PBEsol, the lowest form may have changed its form, as its energy is 20 meV lower than the stresses account for.", "The test that the saddle is of first order didn't settle."], "host_crystal": {"space_group": "Im-3m", "a_b_c_Å": {"PBEsol": [3.271, 3.271, 3.271], "r²SCAN": [3.303, 3.303, 3.303], "RPBE": [3.329, 3.329, 3.329]}, "volume_per_atom_Å3": {"PBEsol": 17.51, "r²SCAN": 18.02, "RPBE": 18.45}, "bulk_modulus_GPa": {"PBEsol": 182, "r²SCAN": 175, "RPBE": 163}, "elastic_constants_in_PBEsol_GPa": {"C11": 265, "C12": 141, "C44": 15}}, "lowest_form": {"structure_in_PBEsol": {"point_group_within_0.04_Å": "4mm", "in_words": "One Cr has 8 Nb at 2.70 to 2.75 Å, and lies on a site of Nb, which in the perfect crystal has 8 neighbours at a mean 2.83 Å. A site of Nb, which in the perfect crystal has 8 neighbours at a mean 2.83 Å, is empty, with 8 Nb at 2.69 Å from its middle.", "nearest_atoms_Å": ["Cr -1.70 0.00 0.00", "Nb 0.05 1.50 -1.50", "Nb 3.21 1.57 -1.57", "Nb 0.05 1.50 1.50", "Nb 3.21 1.57 1.57", "Nb 0.05 -1.50 -1.50", "Nb 0.05 -1.50 1.50", "Nb 3.21 -1.57 -1.57", "Nb 3.21 -1.57 1.57", "Nb -3.17 -1.60 -1.60", "Nb -3.17 -1.60 1.60", "Nb -3.17 1.60 -1.60", "Nb -3.17 1.60 1.60"]}, "change_in_the_cell's_moment_μB": {"PBEsol": 0.0, "r²SCAN": 2.3, "RPBE": 0.0}, "guest's_moment_μB": {"PBEsol": 0.0, "r²SCAN": 2.6, "RPBE": 0.0}, "Bader_charges_and_volumes_in_PBEsol": "Cr -0.38 e and 14.9 Å³", "elastic_dipole_eV": {"PBEsol": [-15.5, -16.6, -16.6, 0.0, 0.0, 0.0], "r²SCAN": [-11.7, -13.8, -13.8, 0.0, 0.0, 0.0], "RPBE": [-14.2, -15.0, -15.0, 0.0, 0.0, 0.0]}, "relaxation_volume_Å3": {"PBEsol": -14.3, "r²SCAN": -12.0, "RPBE": -14.5}}, "saddle": {"structure_in_PBEsol": {"point_group_within_0.04_Å": "-3m", "in_words": "One Cr lies between the sites, with 6 Nb at 2.75 Å. A site of Nb, which in the perfect crystal has 8 neighbours at a mean 2.83 Å, is empty, with 1 Nb at 2.55 Å and 6 Nb at 2.74 to 2.85 Å from its middle. A second has the same distances. The largest moments, in μB, are 2.10 on Cr.", "nearest_atoms_Å": ["Cr 0.00 0.00 0.00", "Nb -2.29 -2.29 2.29", "Nb 2.29 2.29 -2.29", "Nb -2.35 -2.35 -0.85", "Nb 2.35 -0.85 -2.35", "Nb 2.35 2.35 0.85", "Nb 0.85 -2.35 2.35", "Nb -0.85 2.35 -2.35", "Nb -2.35 0.85 2.35", "Nb 2.50 -0.81 0.81", "Nb -2.50 0.81 -0.81", "Nb -0.81 2.50 0.81", "Nb 0.81 0.81 2.50", "Nb 0.81 -2.50 -0.81", "Nb -0.81 -0.81 -2.50"]}, "change_in_the_cell's_moment_μB": {"PBEsol": 1.5, "r²SCAN": 2.0, "RPBE": 1.6}, "guest's_moment_μB": {"PBEsol": 2.1, "r²SCAN": 3.4, "RPBE": 2.7}, "Bader_charges_and_volumes_in_PBEsol": "Cr -0.04 e and 17.1 Å³", "elastic_dipole_eV": {"PBEsol": [-13.0, -13.0, -13.0, 2.0, 2.0, -2.0], "r²SCAN": [-10.0, -10.0, -10.0, 3.1, 3.1, -3.1], "RPBE": [-10.4, -10.4, -10.4, 2.2, 2.2, -2.2]}, "relaxation_volume_Å3": {"PBEsol": -11.4, "r²SCAN": -9.2, "RPBE": -10.3}}, "hop": {"largest_moves_between_its_ends": "Cr by (1.7, 1.7, -1.7) Å", "barrier_eV": {"PBEsol": 1.28, "r²SCAN": 0.84, "RPBE": 1.04}, "migration_dipole_eV": {"PBEsol": [3.3, 3.3, 3.3, 2.0, 2.0, -2.0], "r²SCAN": [3.1, 3.1, 3.1, 3.1, 3.1, -3.1], "RPBE": [4.3, 4.3, 4.3, 2.2, 2.2, -2.2]}, "migration_volume_Å3": {"PBEsol": 2.9, "r²SCAN": 2.9, "RPBE": 4.3}, "slopes_of_the_barrier": {"meV_per_%_of_biaxial_strain": {"(1 1 0), (1 0 -1), (0 1 -1)": {"PBEsol": -67, "r²SCAN": -92, "RPBE": -78}, "(1 -1 0), (1 0 1), (0 1 1)": {"PBEsol": 35, "r²SCAN": 63, "RPBE": 33}}, "meV_per_%_of_strain_under_uniaxial_stress": {"[1 0 0], [0 1 0], [0 0 1]": {"PBEsol": -10, "r²SCAN": -9, "RPBE": -13}}}, "classical_rates_with_an_assumed_prefactor_of_1e13_per_s": {"at_400_°C": {"log10_of_hops_per_s": {"PBEsol": 3.4, "r²SCAN": 6.7, "RPBE": 5.2}, "factor_at_1_GPa_of_pressure": {"PBEsol": 0.73, "r²SCAN": 0.74, "RPBE": 0.63}, "range_of_the_methods_in_decades": 3.2}}}, "agreement_of_the_methods": "Each of the defect's volumes and slopes has 3 methods. Of the 6 that aren't close to zero, they agree on every sign, and their range is a median 27% of the largest size.", "series_in_PBEsol": {"hydrostatic_pressure": {"volume_change_%": [-1.5, 0.0, 1.5], "pressure_GPa": [2.82, 0.0, -2.65], "lowest_form": {"mean_distance_from_Cr_to_its_8_nearest_Nb_Å": [2.711, 2.723, 2.736], "mean_distance_from_an_empty_site_of_Nb_to_its_neighbours_Å": [2.668, 2.686, 2.705]}, "saddle": {"mean_distance_from_Cr_to_its_6_nearest_Nb_Å": [2.727, 2.749, 2.772], "mean_distance_from_an_empty_site_of_Nb_to_its_neighbours_less_any_that_has_left_its_site_Å": [2.741, 2.761, 2.781]}, "barrier_eV": [1.324, 1.276, 1.225]}, "biaxial_strain_on_(1 1 0)_unless_another_is_named": {"strain_%": [-2.0, -1.0, 0.0, 1.0, 2.0], "stress_GPa": [-2.98, -1.47, 0.0, 1.09, 1.8], "volume_change_per_unit_strain": 0.49, "lowest_form": {"plane": ["(1 1 0)", "(1 1 0)", null, "(0 1 -1)", "(0 1 -1)"], "mean_distance_from_Cr_to_its_8_nearest_Nb_Å": [2.719, 2.721, 2.723, 2.729, 2.733], "mean_distance_from_an_empty_site_of_Nb_to_its_neighbours_Å": [2.675, 2.68, 2.686, 2.694, 2.702]}, "saddle": {"plane": ["(1 -1 0)", "(1 -1 0)", null, "(1 1 0)", "(1 1 0)"], "mean_distance_from_Cr_to_its_6_nearest_Nb_Å": [2.751, 2.752, 2.749, 2.764, 2.768], "mean_distance_from_an_empty_site_of_Nb_to_its_neighbours_less_any_that_has_left_its_site_Å": [2.752, 2.757, 2.761, 2.77, 2.776]}, "barrier_eV": [1.237, 1.248, 1.276, 1.239, 1.217]}, "uniaxial_stress_along_[1 0 0]_unless_another_is_named": {"strain_%": [-1.0, 0.0, 1.0], "stress_GPa": [-1.64, 0.0, 1.69], "volume_change_per_unit_strain": 0.3, "lowest_form": {"direction": ["[0 1 0]", null, "[1 0 0]"], "mean_distance_from_Cr_to_its_8_nearest_Nb_Å": [2.721, 2.723, 2.726], "mean_distance_from_an_empty_site_of_Nb_to_its_neighbours_Å": [2.683, 2.686, 2.692]}, "saddle": {"mean_distance_from_Cr_to_its_6_nearest_Nb_Å": [2.746, 2.749, 2.756], "mean_distance_from_an_empty_site_of_Nb_to_its_neighbours_less_any_that_has_left_its_site_Å": [2.757, 2.761, 2.765]}, "barrier_eV": [1.281, 1.276, 1.266]}}, "run_times": ["PBEsol relaxation and search for lower states of the perfect supercell, in the DFT code (128 atoms): 72 s on 32 vCPUs (AMD EPYC).", "PBEsol relaxation and search for lower states, in the DFT code, 2 runs (127 atoms): 708 to 968 s each on 32 vCPUs (Intel Xeon).", "PBEsol relaxations and searches for lower states under strain of the perfect supercell, in the DFT code, 6 runs (128 atoms): 153 to 750 s each on 32 vCPUs (AMD EPYC, AMD EPYC 9755, Intel Xeon).", "PBEsol relaxations and searches for lower states under strain, in the DFT code, 3 runs (127 atoms): 649 to 2,481 s each on 32 vCPUs (AMD EPYC).", "PBEsol saddle search, in the DFT code (127 atoms): 3,979 s on 32 vCPUs (Intel Xeon).", "PBEsol saddle search and search for lower states, in the DFT code (127 atoms): 349 s on 32 vCPUs (AMD EPYC).", "PBEsol saddle searches and searches for lower states under strain, in the DFT code, 3 runs (127 atoms): 642 to 3,025 s each on 32 vCPUs (AMD EPYC, Intel Xeon).", "r²SCAN relaxation and search for lower states of the perfect supercell, in the DFT code (128 atoms): 117 s on 32 vCPUs (AMD EPYC).", "r²SCAN relaxation and search for lower states, in the DFT code (127 atoms): 484 s on 32 vCPUs (AMD EPYC).", "r²SCAN saddle search and search for lower states, in the DFT code (127 atoms): 885 s on 32 vCPUs (Intel Xeon).", "RPBE relaxation and search for lower states of the perfect supercell, in the DFT code (128 atoms): 79 s on 32 vCPUs (AMD EPYC).", "RPBE relaxation and search for lower states, in the DFT code (127 atoms): 510 s on 32 vCPUs (Intel Xeon).", "RPBE saddle search and search for lower states, in the DFT code (127 atoms): 472 s on 32 vCPUs (Intel Xeon)."]}